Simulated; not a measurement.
{"formula": "AsSe2", "space_group": "C2/m", "property": "orbital make-up of the electronic states", "method": {"name": "r²SCAN+rVV10, with Löwdin's projections of the states", "program": "our DFT code", "known_error": "In our tests on 61 crystals, our DFT code and VASP agreed within 0.05 eV on a centre and 1 point on a share nine times in ten, but another choice of orbitals often changes a share by 10 to 60% of itself, and typically moves a centre by 0.1 eV, or by 0.3 for an early metal's d and 0.7 for a metal's p."}, "notes": ["Our DFT code projects the states on free atoms' orbitals, made orthogonal by Löwdin's method, and our own script averages over energy, so counts and shares are approximate.", "A shell's centre is the mean energy of the middle 80% of its filled states, over all its element's atoms, and its marks are the means around their 10% and 90% points. Its count includes its share of the bonds, so a formally empty shell has one too.", "Energies are from the valence-band top, and states are counted down to −17 eV. A shell may have gaps between its marks, so its centre is a mean and needn't be a level. Weight in a distant band can pull a mark far out, and the centre too.", "The shares of the highest filled and the lowest empty state are means over any states that are degenerate with them. Those within 0.3 eV can differ, since a flatter band nearby can outweigh that state.", "The rest of the states lies in shells that aren't named, such as most elements' outer s, or in no orbital, as between the atoms.", "These states are calculated without spin–orbit coupling, which would split Se 4p."], "caution": "The crystal's structure or ground state is in some doubt; see the notes after the results.", "values": {"filled_shells": {"As 4s": {"electrons_per_atom": 1.9, "centre_eV": -10.3, "lower_mark_eV": -14.9, "upper_mark_eV": -2.3}, "As 4p": {"electrons_per_atom": 2.7, "centre_eV": null, "lower_mark_eV": null, "upper_mark_eV": -2.0}, "Se 4p": {"electrons_per_atom": 4.2, "centre_eV": -2.98, "lower_mark_eV": -6.8, "upper_mark_eV": -0.8}}, "shares_within_0.3_eV_of_the_valence_band_top_percent": {"Se 4p": 85, "As 4s": 8, "As 4p": 5, "the rest": 2}, "shares_within_0.3_eV_of_the_conduction_band_bottom_percent": {"As 4p": 53, "Se 4p": 35, "As 4s": 2, "the rest": 10}, "shares_of_the_highest_filled_state_percent": {"Se 4p": 87, "As 4s": 9, "As 4p": 3, "the rest": 1}, "shares_of_the_lowest_empty_state_percent": {"As 4p": 54, "Se 4p": 33, "As 4s": 2, "the rest": 11}}, "structure": {"cell": {"a": 14.973, "b": 3.851, "c": 5.711, "beta": 111.29}, "sites": [["As", "4i", 0.1567, 0, 0.0564], ["Se", "4i", 0.2096, 0, 0.7109], ["Se", "4i", 0.4726, 0, 0.1706]], "relaxed_in": "r²SCAN+rVV10", "starting_structure": "a calculated one from the Alexandria database"}, "ground_state": {"method": "r²SCAN+rVV10", "program": "our DFT code", "energy_above_hull_meV_per_atom": 41, "magnetic_order": "none"}, "notes_on_the_results": {"notes": ["Part of As 4p lies far down, among the s bands, which pull its lower mark down to −11.1 eV, and can pull its centre too, which comes out at −4.43 eV, so neither is given as a value.", "The remaining notes are on the crystal's structure and ground state.", "Another structure of this formula, one from Alexandria in space group C2, lies 26 meV per atom below the crystal.", "At its size, the gap in r²SCAN+rVV10 is typically 20 to 40% too narrow, by our tests, and can be under half the real one."]}, "run_times": {"this_property": ["Our DFT code, r²SCAN+rVV10 single point with density of states (6 atoms, 384 k-points, 2,475-point k-mesh for the density of states): 26 s on 16 vCPUs (AMD EPYC)."]}}